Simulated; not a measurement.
{"formula": "NaBa4Sb3O12", "space_group": "Im-3m", "property": "the electronic and static permittivities, Born charges and optical vibrations at Γ", "method": {"name": "the dielectric response, starting from the crystal as relaxed in LDA", "program": "our DFT code", "run_in": "LDA", "as_run": ["Our DFT code calculated the response to a field and the vibrations at Γ by perturbation theory in LDA, for the relaxed crystal."], "by_quantity": ["birefringence: LDA, of the electrons alone, at long wavelengths; in size", "refractive index: LDA, of the electrons alone, at long wavelengths"], "in_general": "Perturbation theory gives the electronic permittivity and, except in most magnets, the Born charges. Where it can't take the ground state's functional, another stands in. Harmonic vibrations give the ions' part. Against measurements, r²SCAN's electronic permittivity was typically 5% off (HSE06's 2%), at worst 31% high or 66% low, and the top frequency 3%. Across 120 crystals, r²SCAN's static permittivity was typically 4% off below 20, and 21% above. Our DFT code gives the electrons' response and force constants. A repeat uses VASP. Our own scripts take slopes where runs give only forces or Berry phases, impose symmetry and sum rules, find the modes, and apply Gonze and Lee's formulas."}, "notes": ["Our DFT code calculated the response to a field and the vibrations at Γ by perturbation theory in LDA, for the relaxed crystal."], "structure": {"cell": {"a": 8.186}, "sites": [["Na", "2a", 0, 0, 0], ["Ba", "8c", 0.25, 0.25, 0.25], ["Sb", "6b", 0, 0.5, 0.5], ["O", "12d", 0.25, 0, 0.5], ["O", "12e", 0.2698, 0, 0]], "relaxed_in": "LDA", "starting_structure": "a measured one from the Crystallography Open Database"}, "values": {"electronic_permittivity": 4.37, "static_permittivity": 23.4, "refractive_index": 2.091, "birefringence": 0, "lowest_optical_vibration_at_Γ_in_cm⁻¹": 60, "highest_vibration_at_Γ_without_the_longitudinal_shift_in_cm⁻¹": 750, "highest_vibration_at_Γ_with_the_longitudinal_shift_in_cm⁻¹": 773}, "notes_on_the_results": {"notes": ["Electronic permittivity ε∞, with the ions held: 4.37. Well below the gap and above the vibrations, the mean gives a refractive index of 2.091.", "Born charges in e, as means over directions: Na +1.21, Ba +2.78 (principal values +2.38, +2.98 and +2.98), Sb +4.85 (principal values +3.42, +5.56 and +5.56), O1 −2.46 (principal values −3.92, −1.73 and −1.73), O2 −2.02.", "Static permittivity, with the ions free and the cell held: 23.4. Of the 19.1 that the ions add to the mean, 7.55 comes from the vibration at 216 cm⁻¹ (kinetic energy 73% O and 26% Sb), 4.97 from that at 129 cm⁻¹ (56% Ba, 27% Sb and 17% O) and 2.75 from that at 92 cm⁻¹ (86% Ba). The polar vibrations' mean frequency, weighted by what each adds and taken over inverse squares, is 149 cm⁻¹.", "Optical vibrations at Γ, without the longitudinal shift, run from 60 to 750 cm⁻¹, and number 57. The lowest one's kinetic energy is 100% Ba, and the highest one's 84% O and 15% Sb. With the field that a long polar wave brings, the highest frequency in any direction is 773 cm⁻¹."]}, "run_times": {"this_calculation": ["Our DFT code, LDA DFPT Γ-point phonons, permittivity and Born charges with their ground state (20 atoms, 4×4×4 k-mesh, 6×6×6 k-mesh for the field's response in a reduced basis): 1.9 min on 16 vCPUs (Intel Xeon)."]}}